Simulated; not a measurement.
{"formula": "TiAu3Al", "space_group": "Pm-3m", "property": "Bader charges", "method": {"name": "r²SCAN, with Bader's analysis of the density", "program": "our DFT code", "known_error": "In our tests on over 100 crystals, our DFT code's and VASP's mean charges of an element differed by 0.01 e in the median, and by about 0.3 e at most, in perchlorates, where our DFT code's match a calculation with all the electrons."}, "notes": ["Sites are numbered by element in the order of the structure's list, and are given only where an element's atoms differ by 0.05 e or more.", "A Bader charge is not an oxidation state: in a salt it's usually smaller, and in an alloy it also counts how the atoms share the space.", "Our own script averages the atoms' charges, and gives any maximum of the density on a bond between two like atoms of a non-metal or metalloid to those atoms.", "Electrons between the atoms, as in an electride, count as an atom's unless the density has a maximum there.", "The values leave out spin–orbit coupling."], "caution": "The crystal's structure or ground state is in some doubt; see the notes after the results.", "values": {"mean_charges_e": {"Ti": 1.55, "Au": -1.14, "Al": 1.86}, "charges_of_unlike_sites_e": {"Au1": -0.37, "Au2": -1.23}, "mean_basin_volumes_Å3": {"Ti": 10.2, "Au": 22.7, "Al": 6.7}}, "structure": {"cell": {"a": 6.345}, "sites": [["Ti", "3c", 0, 0.5, 0.5], ["Au", "1b", 0.5, 0.5, 0.5], ["Au", "8g", 0.2331, 0.2331, 0.2331], ["Al", "3d", 0.5, 0, 0]], "relaxed_in": "r²SCAN", "starting_structure": "a calculated one from the Alexandria database"}, "ground_state": {"method": "r²SCAN", "program": "our DFT code", "energy_above_hull_meV_per_atom": 83, "magnetic_order": "antiferromagnetic"}, "notes_on_the_results": {"notes": ["The remaining notes are on the crystal's structure and ground state.", "DFT often gives a metal weak moments that the real one lacks, so this one's may not be real.", "In its magnetic order, a distortion strains the crystal by up to 0.9%, which is averaged out in the structure that is given."]}, "run_times": {"this_property": ["Our DFT code, r²SCAN single point with Bader charges (30 atoms, 216 k-points, spin-polarised): 94 s on 16 vCPUs (Intel Xeon)."]}}